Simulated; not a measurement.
{"formula": "Li13P4N10Br3", "space_group": "Fm-3m", "property": "effective masses", "method": {"name": "r²SCAN without spin–orbit coupling or phonons, as the bare bands' conductivity masses, averaged over each edge's carriers at 300 K", "program": "The DFT code and BoltzTraP2 26.3.1", "known_error": "We have no test on bands as narrow as its holes', whose masses depend strongly on the functional, and whose real carriers often hop as small polarons, while in our tests the electrons' masses of 12 semiconductors were 8% off HSE06's."}, "notes": ["The distance to the next band is the least at one k-point, among the states within 0.1 eV of the edge.", "The remaining notes are on the crystal's structure and ground state.", "The gap in r²SCAN is typically 20 to 30% too narrow, by our tests."], "structure": {"cell": {"a": 13.992}, "sites": [["Li", "24e", 0.1417, 0, 0], ["Li", "32f", 0.3666, 0.3666, 0.3666], ["Li", "48h", 0, 0.1821, 0.1821], ["P", "32f", 0.1779, 0.1779, 0.1779], ["N", "32f", 0.1131, 0.1131, 0.1131], ["N", "48g", 0.1144, 0.25, 0.25], ["Br", "24e", 0.3154, 0, 0]], "relaxed_in": "r²SCAN", "starting_structure": "a measured one from the Crystallography Open Database"}, "values": {"electron_mass_mₑ": 0.76, "electron_density_of_states_mass_mₑ": 0.73, "effective_density_of_conduction_states_at_300_K_per_cm3": 1.6e+19, "conduction_bottom_at": "Γ", "distance_to_the_next_conduction_band_eV": 1.12, "hole_mass_mₑ": 3.5, "hole_density_of_states_mass_mₑ": 5.1, "effective_density_of_valence_states_at_300_K_per_cm3": 2.9e+20, "valence_top_at": "X", "distance_to_the_next_valence_band_eV": 0.09}, "ground_state": {"method": "r²SCAN", "program": "dft", "energy_above_hull_meV_per_atom": 0, "magnetic_order": "none"}, "run_times": {"this_property": ["r²SCAN single point with band energies, 5 runs (60 atoms, 16 k-points): from 9 s (bands at 10 k-points) to 2.2 min (bands at 320 k-points) on 16 vCPUs (AMD EPYC), summing to 4.2 min.", "BoltzTraP2, band interpolation and Boltzmann transport (60 atoms, 6 bands, 75 irreducible k-points): 4 s on 4 vCPUs (AMD EPYC).", "Together these used 67 vCPU-minutes."]}}